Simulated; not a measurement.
{"formula": "Ca10V6O25", "space_group": "P-6", "property": "spin–orbit splittings at the band edges", "method": {"name": "r²SCAN with spin–orbit coupling", "program": "dft", "known_error": "In our tests on 11 semiconductors with no atom heavier than tellurium, r²SCAN's split-off energies were typically 5% under the measured ones (in Carrier and Wei, arXiv:cond-mat/0403409), while its gaps are usually too narrow, and its spin splittings have had only one test against measurement (Sakano et al., arXiv:1205.3005)."}, "notes": ["The bands, and so the gap, were made self-consistent with spin–orbit coupling, with no atom moved.", "The remaining notes are on the crystal's structure and ground state.", "In our tests on thirteen oxides of pentavalent V, the gap in r²SCAN was from 13% narrower than the measured one to 30% wider, and more often wider."], "caution": "The crystal's structure or ground state is in some doubt; see the notes after the results.", "values": {"r²SCAN_gap_without_the_coupling_eV": 2.69, "r²SCAN_gap_with_the_coupling_eV": 2.68, "valence_top_at": "K", "conduction_bottom_at": "A", "valence_spin_splitting_meV": 0, "conduction_spin_splitting_meV": 0, "conduction_spin_splitting_coefficient_α_eV_Å": "under 0.05"}, "structure": {"cell": {"a": 9.944, "c": 6.86}, "sites": [["Ca", "2g", 0, 0, 0.2448], ["Ca", "2h", "1/3", "2/3", 0.2512], ["Ca", "3j", 0.4591, 0.1013, 0], ["Ca", "3k", 0.3834, 0.3233, 0.5], ["V", "3j", 0.0862, 0.72, 0], ["V", "3k", 0.0264, 0.3044, 0.5], ["O", "1e", "2/3", "1/3", 0], ["O", "3j", 0.0241, 0.8504, 0], ["O", "3j", 0.19, 0.4749, 0], ["O", "3k", 0.076, 0.8802, 0.5], ["O", "3k", 0.1582, 0.4981, 0.5], ["O", "6l", 0.0215, 0.6002, 0.1979], ["O", "6l", 0.3436, 0.097, 0.3069]], "relaxed_in": "r²SCAN", "starting_structure": "a calculated one from the Materials Project"}, "ground_state": {"method": "r²SCAN", "program": "dft", "energy_above_hull_meV_per_atom": 0, "magnetic_order": "none"}, "notes_on_the_results": {"notes": ["Without the coupling, the valence edge at M has three levels within 291 meV. With it, the second pair of levels there lies 269 meV lower than the first, and the third 294 meV lower. The closest fit to one threefold level has a split-off energy of 19 meV. That doesn't count as a value, since unrelated levels can fit so small an energy by chance.", "Without the coupling, the conduction edge isn't a threefold level that lies clear of the other bands, so it gets no split-off energy.", "Spins at the valence edge: the band's two branches lie within 1 meV of each other. The edge is a valley away from the k-points at which time reversal makes them meet, so it has no linear coefficient.", "Spins at the conduction edge: the band's two branches lie within 1 meV of each other. Near A they have no splitting that is linear in k, or one with a coefficient under 0.05 eV Å.", "The remaining notes are on the crystal's structure and ground state.", "The crystal's relaxation began in space group P3 with 41 atoms in the primitive cell, and ended within 0.03 Å of the higher symmetry of space group P-6.", "Learned potentials relaxed some other structures of this formula and put them higher, and DFT didn't calculate them, so one may still be lower."]}, "run_times": {"this_property": ["r²SCAN+SOC single point with band energies (41 atoms, 18 k-points, with a search for the band edges over many further k-points): 1.8 min on 16 vCPUs (Intel Xeon)."]}}